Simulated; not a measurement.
{"formula": "TiIr", "space_group": "Cmcm", "property": "orbital make-up of the electronic states", "method": {"name": "r²SCAN, with Löwdin's projections of the states", "program": "our DFT code", "known_error": "In our tests on 61 crystals, our DFT code and VASP agreed within 0.05 eV on a centre and 1 point on a share nine times in ten, but another choice of orbitals often changes a share by 10 to 60% of itself, and typically moves a centre by 0.1 eV, or by 0.3 for an early metal's d and 0.7 for a metal's p."}, "notes": ["Our DFT code projects the states on free atoms' orbitals, made orthogonal by Löwdin's method, and our own script averages over energy, so counts and shares are approximate.", "A shell's centre is the mean energy of the middle 80% of its filled states, over all its element's atoms, and its marks are the means around their 10% and 90% points. Its count includes its share of the bonds, so a formally empty shell has one too.", "Energies are from the Fermi level, and states are counted down to −12 eV, or −17 for Ti 3d. A shell may have gaps between its marks, so its centre is a mean and needn't be a level. Weight in a distant band can pull a mark far out, and the centre too.", "Densities of states are of both spins, and are converged to about 5%, except beside narrow peaks and in dips. Those at the Fermi level are averaged over about 0.1 eV, so beside a steep edge they take in its tail.", "The rest of the states lies in shells that aren't named, such as most elements' outer s, or in no orbital, as between the atoms. Most metals' empty p shells aren't projected on, so their neighbours' counts and shares take in part of that weight.", "These states are calculated without spin–orbit coupling, which would split Ir 5d."], "values": {"filled_shells": {"Ti 3d": {"electrons_per_atom": 2.8, "centre_eV": -3.0, "lower_mark_eV": -5.5, "upper_mark_eV": -0.7}, "Ir 5d": {"electrons_per_atom": 8.0, "centre_eV": -3.74, "lower_mark_eV": -5.5, "upper_mark_eV": -1.9}}, "states_at_the_fermi_level_per_eV_per_atom": 0.27, "mean_states_per_eV_per_atom_in_ranges_from_the_fermi_level": {"−1.5 to 0 eV": 0.47, "−0.3 to 0 eV": 0.26, "0 to 0.3 eV": 0.25, "0 to 1.5 eV": 1.29}, "shares_at_the_fermi_level_percent": {"Ti 3d": 63, "Ir 5d": 18, "the rest": 19}, "states_at_the_fermi_level_per_eV_per_atom_of_its_element": {"Ti 3d": 0.35, "Ir 5d": 0.098}}, "structure": {"cell": {"a": 3.008, "b": 18.898, "c": 4.302}, "sites": [["Ti", "4c", 0, 0.0596, 0.25], ["Ti", "4c", 0, 0.8028, 0.25], ["Ir", "4c", 0, 0.4428, 0.25], ["Ir", "4c", 0, 0.6687, 0.25]], "relaxed_in": "r²SCAN", "starting_structure": "a guess, made by putting other elements into another crystal's structure, and relaxing or resizing it with learned potentials"}, "ground_state": {"method": "r²SCAN", "program": "our DFT code", "energy_above_hull_meV_per_atom": 9, "magnetic_order": "none"}, "notes_on_the_results": {"notes": ["Within 1.5 eV of the Fermi level the density of states, per eV and atom and averaged over about 0.1 eV, is highest (1.82) at +1.05 eV. Within 1.5 eV of the Fermi level it is lowest (0.24) at +0.15 eV.", "The remaining notes are on the crystal's structure and ground state.", "The crystal lies 9 meV per atom above another structure of this formula, one from OQMD in space group Cmmm."]}, "run_times": {"this_property": ["Our DFT code, r²SCAN single point with density of states (8 atoms, 1,152 k-points, 7,260-point k-mesh for the density of states): 62 s on 16 vCPUs (Intel Xeon)."]}}